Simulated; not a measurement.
{"formula": "Fe2TiO4", "space_group": "C2/c", "property": "refractive index and optical absorption", "method": {"name": "r²SCAN+U by independent particles, moved to HSE06's gap, without excitons, local fields, phonons or spin–orbit coupling", "program": "dft", "known_error": "We have no test on magnets, and in our tests on 54 other crystals with direct gaps over 1.2 eV, it missed the refractive index measured below the gap by 3% on average."}, "notes": ["In a magnet one shift for all transitions is crude, and those within an ion's own shell, which colour many such crystals, are missing.", "The onsets share the error of HSE06's gap. In our tests on 44 magnetic insulators of 3d metals, HSE06 missed the measured gap, mostly an edge of absorption, by 0.7 eV on average, and was usually too wide.", "The remaining notes are on the crystal's structure and ground state.", "In our tests on oxides, the gap in r²SCAN with a U missed measured ones by 0.5 eV on average, and was about as often too wide as too narrow.", "r²SCAN+U can choose the wrong magnetic order, or give one to a crystal that really has none."], "caution": "Some of these results are doubtful; see the notes after them.", "structure": {"cell": {"a": 10.361, "b": 6.146, "c": 10.282, "beta": 106.91}, "sites": [["Fe", "4a", 0, 0, 0], ["Fe", "4c", 0.25, 0.25, 0], ["Fe", "8f", 0.1842, 0.2514, 0.3078], ["Ti", "4b", 0, 0.5, 0], ["Ti", "4e", 0, 0.7635, 0.25], ["O", "8f", 0.1083, 0.2592, 0.1032], ["O", "8f", 0.1094, 0.4828, 0.8736], ["O", "8f", 0.1114, 0.2752, 0.6215], ["O", "8f", 0.1178, 0.0326, 0.8598]], "relaxed_in": "r²SCAN+U (U = 2.5 eV on Fe and 1.4 eV on Ti)", "starting_structure": "a calculated one from the Materials Project"}, "values": {"refractive_index_at_long_wavelengths": 2.27, "electronic_permittivity": 5.13, "refractive_index_at_589_nm": 2.57, "refractive_index_at_589_nm_by_polarisation": {"at 19° from a": 2.52, "along b": 2.57, "at 36° from c": 2.62}, "birefringence_at_long_wavelengths": 0.053, "birefringence_at_589_nm": 0.104, "abbe_number": null, "onset_of_direct_absorption_at_1_per_μm_eV": 2.14, "onset_above_band_gap_eV": 0.3, "onset_of_direct_absorption_at_10_per_μm_eV": 2.51, "direct_absorption_at_589_nm_per_μm": 0.51, "efficiency_of_an_ideal_solar_cell_0.5_μm_thick_by_direct_absorption_percent": 16.8}, "ground_state": {"method": "r²SCAN+U", "program": "dft", "energy_above_hull_meV_per_atom": 9, "magnetic_order": "ferrimagnetic"}, "notes_on_the_results": {"notes": ["Every transition is moved up by 0.54 eV, which makes the least direct gap 1.97 eV, as in HSE06. The band gap in HSE06 is 1.84 eV, and without phonons nothing is absorbed between the two.", "The transition across r²SCAN+U's least direct gap, at Γ, is forbidden or nearly so: its Kane energy 2|p|²/m is under 0.01 eV. The first transition at that point whose mean Kane energy is 1 eV or more lies 2.53 eV higher.", "The polarisations' onsets lie close together: their spread, from where one reaches 1 per μm to where all do, is 0.08 eV.", "Up to 9 eV, the mean ε₂, smoothed, has peaks of 2.7 at 2.7 eV, 4.0 at 5.6 eV, 5.2 at 7.1 eV and 5.4 at 8.4 eV.", "Light of 589 nm lies above the direct gap, so the index there is the real part of a complex one, which we haven't tested and which can change fast with the wavelength. The mean index rises by 0.2224 from 656 to 486 nm, for an Abbe number of 7.1, which doesn't count, since the crystal absorbs at or near those wavelengths.", "Sunlight (AM1.5G) offers 18.6 mA/cm² above the band gap of 1.84 eV, of which a film 500 nm thick on a mirror, with no reflection at its front, absorbs 12.0 by direct transitions. With only the radiative loss of a perfect absorber with that gap, a film's efficiency would be 16.8%.", "The remaining notes are on the crystal's structure and ground state.", "The lowest calculated mixture of competing phases rests on the fitted energy of Fe, with which that metal's compounds are usually off by 0.1 eV for each of its atoms, and seldom by over 0.3. Alloys and other metal-rich compounds of Fe are left out in r²SCAN+U, and one of them might lower the mixture."]}, "run_times": {"this_property": ["HSE06 single point with band energies (28 atoms, 24 k-points, bands at 3 k-points, spin-polarised): 2.7 min on 16 vCPUs (AMD EPYC).", "r²SCAN+U single point with independent-particle optics, 2 runs (28 atoms, 120 k-points, spin-polarised): 2.4 min (1 k-point for the optics, 95 empty bands) and 45 min (133 empty bands) on 16 vCPUs (AMD EPYC).", "Together these used 13 vCPU-hours."]}}